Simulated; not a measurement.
{"formula": "SrHg2O2Cl2", "space_group": "P2_1/c", "property": "point defect", "of": {"defect": "Li on Hg's site", "site": ["Hg", "4e", 0.397, 0.6696, 0.3658]}, "method": {"name": "DD-RSH-CAM supercell at one k-point, with the atoms held where r²SCAN left them after a search in PBEsol, and corrected for its size", "program": "VASP 6.6.1, with our DFT code for the band gap and the permittivities, and pydefect 0.10.1 for the correction", "known_error": "Four deep acceptors' levels were 0.4 to 1.2 eV deeper than measured."}, "notes": ["Only the nearest neighbours are listed, so longer bonds may be left out.", "In our tests on nine oxides of Zn, Cd or main-group metals, DD-RSH-CAM's gap was always wider than the measured one, by 0.7 eV on average. So this gap may be too wide, and levels may lie nearer one edge or both than is given.", "The remaining notes are on the crystal's structure and ground state.", "The gap in r²SCAN is typically 20 to 30% too narrow, by our tests."], "caution": "Some of these results are doubtful; see the notes after them.", "values": {"host_band_gap_eV": 4.27, "stable_charges": null, "transition_levels": [{"charges": "+2/0", "above_valence_band_eV": null, "below_conduction_band_eV": null}, {"charges": "0/-1", "above_valence_band_eV": 2.25, "below_conduction_band_eV": 2.02}]}, "structure": {"cell": {"a": 8.297, "b": 7.103, "c": 11.597, "beta": 122.32}, "sites": [["Sr", "4e", 0.1523, 0.1236, 0.3752], ["Hg", "4e", 0.233, 0.5629, 0.6051], ["Hg", "4e", 0.397, 0.6696, 0.3658], ["O", "4e", 0.1522, 0.6827, 0.7288], ["O", "4e", 0.3266, 0.0767, 0.9972], ["Cl", "4e", 0.0924, 0.1777, 0.6273], ["Cl", "4e", 0.4572, 0.6024, 0.1137]], "relaxed_in": "r²SCAN", "starting_structure": "a calculated one from the Materials Project"}, "ground_state": {"method": "r²SCAN", "program": "our DFT code", "energy_above_hull_meV_per_atom": 0, "magnetic_order": "none"}, "notes_on_the_results": {"notes": ["Charges from +3 to −1 were calculated, in a supercell of 56 atoms whose images lie 10.9 Å apart. There, at one mean-value k-point, away from Γ, VASP relaxed 18 defect structures with PBEsol, and then, with r²SCAN, the best at each charge that the defect held. A relaxation stops, often at its first step in the second functional, once it is predicted to gain under 4 meV more in the first or 8 meV in the second, and that gain is counted. One that runs out of steps may have up to 50 meV left. The size correction (after Kumagai and Oba) uses a static permittivity of 9.7 to 10.9 by axis. Of two sites it is on the one that is lowest at a charge of −1, by 0.13 eV in PBEsol. Its other charges were started only there, and on another site its levels may differ.", "VASP then ran DD-RSH-CAM on five of the defect's structures and on the perfect cell, with the atoms held. Those are the states that were stable in r²SCAN or might become so, and the hybrid hasn't tested any other charge. The valence-band top is the perfect cell's highest level, moved by r²SCAN's step from its k-point to the true top, and the gap of 4.3 eV is DD-RSH-CAM's by our DFT code. These values leave out spin–orbit coupling, which narrows the ground state's gap by 0.03 eV. DD-RSH-CAM's share of exact exchange falls from 100% at short range to 25% at long range, which is the inverse of the crystal's electronic permittivity, and is half way between at 0.4 Å.", "The study in r²SCAN has these doubts. The closed shell at a charge of +1 came out unstable beside a stable open one, from whose structure it wasn't started. So a lower form or spin of it may have been missed, and its energy and levels aren't settled. By this method a hole also traps itself in the perfect crystal, by 0.36 eV, so no more than the rest of its depth binds it to the defect. The hybrid ran only on its structures, so a level beside a charge of +1 isn't settled here either.", "As the Fermi level rises through the gap, the defect's charge seems to go from +2 to 0, then −1. (+2/0) isn't settled, and came out 1.69 eV above the valence-band top and 2.58 eV below the conduction-band bottom. It takes more than one electron at once (negative U), and there the charge +1 lies 0.23 eV higher. (0/−1) lies 2.25 eV above the valence-band top and 2.02 eV below the conduction-band bottom.", "Counting from the valence-band top, the study from r²SCAN's energies, in HSE06's gap of 3.1 eV, has (+2/0) unsettled at 0.47 eV; (0/−1) at 1.30 eV. That puts (0/−1) 1.78 eV below HSE06's conduction-band bottom. That study's energy at a charge of 0 isn't plain r²SCAN's, whose self-interaction tends to spread a carrier. The trapped hole's energy is taken from its orbital, as calculated in the same structure without that carrier. Not all of that study's levels are settled.", "At a charge of −1, it has 3 O at 2.03 Å and 1 Cl at 2.81 Å, where Hg had 2 O at 2.08 Å, and lies 0.4 Å off the site. At a charge of 0, with one unpaired electron and 95% of the atoms' spin on one O, it has 3 O at 1.92 to 2.09 Å, where Hg had 2 O at 2.08 Å, and lies 0.6 Å off the site. At a charge of +2, with one unpaired electron and 94% of the atoms' spin on two O, it has 3 O at 1.84 to 2.14 Å and 1 Cl at 2.41 Å, where Hg had 2 O at 2.08 Å, and lies 0.5 Å off the site, and one O atom has moved 2.0 Å off its site, and two O have formed a bond of 1.35 Å.", "At a charge of +2, DD-RSH-CAM leaves a force of 2.1 eV/Å, net of any in the perfect cell, on an atom, so that state might gain up to some tenths of an eV by relaxing. With self-interaction taken out, the study in r²SCAN traps a hole 1.30 eV from the valence-band top, at a charge of 0. Methods can differ by half an eV or more on such a carrier, even on one structure."]}, "run_times": {"this_property": ["Our DFT code, r²SCAN DFPT permittivity and Born charges with their ground state (28 atoms, 36 k-points, further k-points of its own for the field's response): 58 s on 16 vCPUs (AMD EPYC 9R45).", "Our DFT code, RPA@r²SCAN dielectric matrix at one q-point with its ground state (28 atoms, 2 k-points, 2,409 empty bands, 100 eV screening cutoff): 2.4 min on 16 vCPUs (AMD EPYC).", "Our DFT code, DD-RSH-CAM single point (28 atoms, 18 k-points): 2.5 min on 32 vCPUs (Intel Xeon).", "Our DFT code, DD-RSH-CAM's screened stand-in single point with band energies (28 atoms, 18 k-points, bands at 1 k-point): 2.3 min on 32 vCPUs (AMD EPYC).", "Our DFT code, r²SCAN single point (28 atoms, 18 k-points): 21 s on 4 vCPUs (Intel Xeon).", "Our DFT code, HSE06 single point with band energies (28 atoms, 18 k-points, bands at 1 k-point): 3.6 min on 32 vCPUs (Intel Xeon).", "Our DFT code, r²SCAN single point with band energies (28 atoms, 36 k-points, bands at 4 k-points): 13 s on 16 vCPUs (AMD EPYC).", "Our DFT code, r²SCAN DFPT Γ-point phonons, permittivity and Born charges with their ground state (28 atoms, 36 k-points, further k-points of its own for the field's response): 4.4 min on 16 vCPUs (Intel Xeon).", "pydefect, finite-size charge corrections, 29 runs: 2 to 3 s each on 4 vCPUs, summing to 70 s.", "Its runs, timed or not, include those on the perfect crystal, and the semilocal search for the defect's structures."]}}